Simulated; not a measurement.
{"material": "amorphous SiO₂/largely crystalline HfO₂ with an oxide layer of 75% Ca and 25% Mg", "family": "dipole layers between amorphous silica and largely crystalline hafnia", "design": {"dopant": "Ca", "codopant": "Mg", "share": 25}, "added_cations_1e14_per_cm2": {"Ca": 5.44, "Mg": 1.81}, "method": "Learned potentials made this structure. NEP89 quenched the two films, and PET-MAD relaxed them, and then, with every mass set to 25 u, melted the middle of the stack at 5000 K, held it at 3200 K for 4.5 ps, cooled it to 1400 K in 9 ps and then to 100 K, and relaxed it. r²SCAN at 500 eV (PAW, Γ point, dipole correction) then relaxed it for up to 12 steps, towards 0.12 eV/Å. Atoms tagged 0 stayed where the potentials put them, and those tagged 2 moved as one body. The undoped stacks' and crystalline oxides' values were calculated beforehand in the DFT code, with the same PAW files. A threshold shift is the vacuum step of a blank, which is the same stack with a layer of HfO₂, less this stack's.", "check_against_measurements": "This method missed its check: for six elements, differences between mean shifts were 0.32 V off, where 0.25 was allowed and predicting no change gives 0.44. That supports a large change's direction, and not its size. The other quantities are unchecked. No measured shift was compared for Ca.", "limits": "There is no silicon channel, gate metal or fixed charge, and the layer was put at the interface by hand. The potentials have no explicit long-range electrostatics. PET-MAD's energies favour large dipoles more than r²SCAN's do, so it probably exaggerates differences between layers. The slab's free faces can set its gap. The melt's height is fixed by an assumed volume for each oxide, which the added thickness mostly repeats.", "note": "This is one small glass. Its step scatters from glass to glass by 0.6 to 1.2 V, depending on the layer, so only the mean of many is a prediction. A state's shares are as the DFT code divides it among the atoms, and another division would give other shares.", "zero_of_the_shifts": "The blank only adds HfO₂ to HfO₂, which should shift nothing, yet its vacuum step lies 0.26 ± 0.05 V from that of the stack with no layer, for an unknown cause. So the zero of these shifts is unsure by about that much, and those from the blank were mostly more negative than the measured ones.", "threshold_shift_of_all_cells_V": {"mean": -0.756, "standard_error": 0.079, "cells": 127, "mean_from_the_stack_with_no_layer": -0.495}, "r2SCAN": {"vacuum_step_hafnia_less_silica_eV": 0.49, "slab_gap_eV": 3.158, "highest_filled_state_shares": {"O": 0.94, "Si": 0.0, "Hf": 0.05, "Ca": 0.01, "Mg": 0.0}, "lowest_empty_state_shares": {"O": 0.62, "Si": 0.33, "Hf": 0.0, "Ca": 0.03, "Mg": 0.02}, "threshold_shift_V": -1.496, "largest_force_left_eV_per_angstrom": 0.093, "dopants": {"Ca": {"effective_coordination_number": 4.55, "oxygen_bond_angstrom": 2.322, "share_of_its_oxygens_on_Si": 0.5, "share_of_its_oxygens_on_Hf": 0.62}, "Mg": {"effective_coordination_number": 3.73, "oxygen_bond_angstrom": 1.992, "share_of_its_oxygens_on_Si": 1.0, "share_of_its_oxygens_on_Hf": 0.0}}, "Si_O_Si_bridges": 41, "oxygens_on_one_Si": 14, "O_O_bonds": 0}, "structure_from_the_learned_potentials": {"cell_angstrom": [10.5, 10.5, 29.0], "elements": "O Si O Si O O O O O O Si O Si O O O O Si O Si O O O Si O O Si O O O O Si Si Si O O Si O Si O O O O O O O Si Si Si O Si O Si Si O Si O O O O Si O Si Si O O O O O O Si O O Hf O O Hf Hf Hf Hf O Hf O O Hf O Hf Hf Hf Hf O Hf O O O Hf O O Hf Hf O O O O O O O O O O O Hf Hf O O O O O Hf O Hf Hf O Hf Hf O O O Hf O O O O O O O Hf O O O O O O O O O Ca Ca O O O Ca O O Mg Ca Ca O Mg Ca", "tags": "0111001110100100101001000110011000001110001100011101000001111011111110112112122221121222211112211221122221221212112122212112111222211211111212111111111111111111", "positions_angstrom": [[3.092, 1.121, 7.837], [0.617, 9.512, 10.799], [5.33, 6.084, 9.951], [8.037, 7.104, 13.183], [2.183, 6.984, 6.046], [3.866, 6.94, 8.086], [1.762, 2.256, 9.809], [1.727, 10.12, 9.725], [3.574, 10.467, 13.506], [9.058, 6.115, 8.755], [2.03, 0.174, 13.143], [5.565, 9.463, 7.679], [1.804, 0.98, 8.802], [0.435, 5.451, 10.548], [3.583, 2.873, 6.023], [0.832, 9.074, 6.684], [9.934, 0.107, 10.971], [8.568, 6.41, 7.245], [1.844, 1.489, 12.141], [7.041, 9.083, 8.24], [3.903, 4.361, 8.32], [9.106, 5.934, 13.058], [1.005, 6.893, 8.357], [4.42, 4.039, 6.806], [9.868, 6.897, 6.355], [5.84, 4.852, 15.866], [5.826, 1.741, 11.374], [9.535, 0.22, 5.676], [8.294, 2.97, 8.305], [0.975, 0.645, 14.338], [6.396, 0.225, 11.398], [8.001, 0.454, 6.209], [0.483, 0.132, 6.411], [3.167, 1.306, 6.232], [6.786, 10.088, 5.471], [8.024, 4.979, 6.622], [1.86, 5.438, 11.417], [6.818, 6.94, 11.982], [9.121, 3.394, 16.366], [7.524, 7.674, 7.486], [7.779, 2.079, 6.03], [0.487, 0.898, 7.858], [10.437, 8.078, 10.356], [8.322, 4.342, 15.254], [7.997, 10.326, 7.738], [5.934, 3.531, 7.012], [3.774, 6.914, 6.442], [7.875, 3.496, 9.849], [2.733, 2.423, 11.14], [1.434, 9.432, 12.241], [7.532, 3.424, 6.954], [8.375, 8.661, 13.16], [3.947, 5.738, 9.193], [5.308, 9.598, 6.082], [4.627, 8.132, 5.73], [0.841, 7.464, 6.833], [4.285, 0.281, 5.664], [6.503, 2.703, 10.258], [7.002, 8.219, 9.755], [8.928, 0.975, 13.461], [10.174, 1.666, 14.212], [4.343, 5.45, 5.978], [10.452, 6.63, 9.551], [6.786, 6.589, 10.37], [7.539, 5.089, 10.273], [1.79, 6.113, 12.815], [2.495, 3.917, 11.6], [2.876, 6.052, 10.316], [10.437, 3.06, 13.441], [1.712, 0.873, 5.599], [7.267, 5.591, 15.717], [6.029, 2.332, 12.896], [3.701, 3.156, 21.522], [6.35, 4.886, 18.33], [6.565, 1.576, 15.912], [8.901, 8.403, 23.477], [1.28, 8.422, 18.332], [10.198, 3.152, 23.105], [2.287, 8.404, 22.004], [4.95, 3.152, 23.107], [6.422, 10.152, 21.715], [6.436, 1.303, 18.021], [10.331, 4.744, 19.337], [8.95, 6.651, 21.519], [9.183, 10.128, 19.226], [8.901, 1.405, 23.477], [10.198, 6.651, 23.105], [10.199, 10.151, 23.106], [7.535, 1.402, 22.001], [3.939, 3.972, 16.219], [2.672, 3.311, 17.755], [3.835, 3.074, 19.473], [5.261, 3.22, 17.811], [8.95, 10.151, 21.52], [3.652, 8.405, 23.48], [9.192, 3.092, 19.508], [7.839, 10.289, 17.701], [3.652, 4.909, 23.481], [2.286, 4.905, 22.005], [3.948, 6.708, 19.454], [2.48, 4.909, 19.807], [0.842, 4.902, 23.527], [3.652, 1.405, 23.479], [8.902, 4.904, 23.478], [1.173, 6.654, 21.716], [2.378, 5.101, 15.931], [8.952, 3.152, 21.519], [6.095, 8.401, 23.525], [10.45, 9.838, 17.675], [6.423, 3.152, 21.716], [4.21, 1.838, 11.003], [4.949, 10.151, 23.106], [5.28, 1.238, 14.483], [7.892, 8.242, 19.62], [6.094, 1.402, 23.528], [0.043, 6.774, 17.788], [1.172, 3.152, 21.718], [1.173, 10.154, 21.717], [7.536, 4.902, 22.002], [5.08, 1.435, 19.593], [2.285, 1.403, 22.005], [9.242, 6.692, 19.375], [10.357, 8.39, 19.798], [7.535, 8.403, 22.002], [3.925, 10.162, 19.346], [5.209, 10.315, 17.693], [4.984, 8.44, 19.608], [3.701, 10.153, 21.521], [4.949, 6.651, 23.105], [6.422, 6.652, 21.714], [3.701, 6.655, 21.521], [7.793, 4.98, 19.797], [9.576, 1.917, 15.744], [0.844, 8.402, 23.529], [7.746, 1.462, 19.785], [2.563, 1.434, 19.848], [1.398, 5.112, 17.95], [5.03, 4.84, 19.827], [10.25, 1.503, 19.188], [0.844, 1.401, 23.529], [7.756, 6.113, 17.186], [6.094, 4.901, 23.527], [2.514, 8.409, 19.956], [2.592, 9.912, 17.855], [5.243, 6.444, 17.898], [8.139, 3.196, 17.661], [8.242, 3.841, 12.899], [0.643, 5.228, 14.417], [0.018, 4.087, 16.673], [7.228, 6.775, 14.614], [2.558, 6.792, 17.971], [6.386, 8.399, 17.909], [6.09, 9.942, 14.323], [3.778, 2.42, 15.108], [8.3, 10.253, 12.05], [8.052, 10.299, 15.372], [5.291, 9.016, 12.592], [8.993, 3.056, 10.892], [10.452, 1.993, 11.4], [1.371, 1.229, 17.678]]}, "structure_after_r2SCAN": {"cell_angstrom": [10.5, 10.5, 29.0], "elements": "O Si O Si O O O O O O Si O Si O O O O Si O Si O O O Si O O Si O O O O Si Si Si O O Si O Si O O O O O O O Si Si Si O Si O Si Si O Si O O O O Si O Si Si O O O O O O Si O O Hf O O Hf Hf Hf Hf O Hf O O Hf O Hf Hf Hf Hf O Hf O O O Hf O O Hf Hf O O O O O O O O O O O Hf Hf O O O O O Hf O Hf Hf O Hf Hf O O O Hf O O O O O O O Hf O O O O O O O O O Ca Ca O O O Ca O O Mg Ca Ca O Mg Ca", "tags": "0111001110100100101001000110011000001110001100011101000001111011111110112112122221121222211112211221122221221212112122212112111222211211111212111111111111111111", "positions_angstrom": [[3.092, 1.121, 7.837], [0.534, 9.531, 10.784], [5.33, 6.108, 9.898], [7.874, 7.124, 13.176], [2.183, 6.984, 6.046], [3.866, 6.94, 8.086], [1.729, 2.276, 9.767], [1.698, 10.13, 9.741], [3.395, 10.477, 13.507], [9.058, 6.115, 8.755], [1.854, 0.205, 13.16], [5.565, 9.463, 7.679], [1.804, 0.98, 8.802], [0.414, 5.44, 10.519], [3.583, 2.873, 6.023], [0.832, 9.074, 6.684], [9.824, 0.094, 10.904], [8.568, 6.41, 7.245], [1.711, 1.492, 12.112], [7.041, 9.083, 8.24], [3.903, 4.361, 8.32], [8.933, 5.945, 13.054], [1.005, 6.893, 8.357], [4.42, 4.039, 6.806], [9.868, 6.897, 6.355], [5.384, 4.928, 15.681], [5.731, 1.74, 11.297], [9.535, 0.22, 5.676], [8.294, 2.97, 8.305], [0.772, 0.696, 14.321], [6.283, 0.222, 11.3], [8.001, 0.454, 6.209], [0.483, 0.132, 6.411], [3.167, 1.306, 6.232], [6.786, 10.088, 5.471], [8.024, 4.979, 6.622], [1.824, 5.428, 11.403], [6.721, 6.976, 11.93], [8.71, 3.44, 16.229], [7.524, 7.674, 7.486], [7.779, 2.079, 6.03], [0.487, 0.898, 7.858], [10.404, 8.079, 10.328], [7.848, 4.316, 15.117], [7.997, 10.326, 7.738], [5.934, 3.531, 7.012], [3.774, 6.914, 6.442], [7.805, 3.499, 9.829], [2.635, 2.417, 11.137], [1.278, 9.456, 12.255], [7.532, 3.424, 6.954], [8.272, 8.661, 13.17], [3.947, 5.738, 9.193], [5.308, 9.598, 6.082], [4.627, 8.132, 5.73], [0.841, 7.464, 6.833], [4.285, 0.281, 5.664], [6.404, 2.718, 10.175], [7.01, 8.241, 9.735], [8.776, 0.977, 13.359], [9.954, 1.699, 14.174], [4.343, 5.45, 5.978], [10.442, 6.632, 9.545], [6.766, 6.615, 10.344], [7.502, 5.099, 10.247], [1.717, 6.152, 12.768], [2.42, 3.907, 11.613], [2.873, 6.017, 10.315], [10.241, 3.075, 13.388], [1.712, 0.873, 5.599], [6.844, 5.598, 15.601], [5.928, 2.361, 12.802], [3.127, 3.193, 21.351], [5.836, 4.928, 18.219], [6.24, 1.663, 15.832], [8.328, 8.44, 23.305], [0.743, 8.47, 18.145], [9.624, 3.188, 22.934], [1.713, 8.441, 21.833], [4.376, 3.189, 22.935], [5.848, 10.189, 21.543], [5.926, 1.345, 17.912], [9.824, 4.757, 19.127], [8.377, 6.688, 21.348], [8.657, 10.155, 19.076], [8.327, 1.442, 23.305], [9.624, 6.688, 22.933], [9.626, 10.188, 22.934], [6.962, 1.439, 21.83], [3.524, 3.994, 16.047], [2.198, 3.326, 17.554], [3.308, 3.106, 19.311], [4.797, 3.256, 17.659], [8.376, 10.188, 21.348], [3.079, 8.442, 23.309], [8.706, 3.121, 19.376], [7.292, 10.31, 17.592], [3.078, 4.946, 23.309], [1.712, 4.942, 21.834], [3.421, 6.768, 19.291], [1.95, 4.952, 19.614], [0.269, 4.939, 23.356], [3.078, 1.442, 23.308], [8.328, 4.941, 23.306], [0.599, 6.691, 21.544], [2.003, 5.161, 15.79], [8.378, 3.189, 21.347], [5.521, 8.438, 23.353], [9.874, 9.863, 17.446], [5.85, 3.188, 21.545], [4.105, 1.816, 10.971], [4.376, 10.188, 22.934], [5.052, 1.297, 14.373], [7.352, 8.247, 19.43], [5.52, 1.439, 23.356], [-0.458, 6.809, 17.624], [0.599, 3.189, 21.546], [0.599, 10.191, 21.545], [6.963, 4.939, 21.83], [4.545, 1.479, 19.463], [1.711, 1.44, 21.834], [8.71, 6.725, 19.204], [9.821, 8.443, 19.613], [6.962, 8.44, 21.83], [3.371, 10.217, 19.178], [4.663, 10.41, 17.509], [4.446, 8.507, 19.424], [3.127, 10.19, 21.35], [4.375, 6.688, 22.934], [5.848, 6.689, 21.543], [3.128, 6.692, 21.349], [7.284, 4.996, 19.651], [9.256, 1.953, 15.661], [0.27, 8.439, 23.357], [7.215, 1.508, 19.628], [2.014, 1.48, 19.66], [0.928, 5.169, 17.78], [4.498, 4.878, 19.679], [9.726, 1.505, 19.04], [0.27, 1.438, 23.358], [7.298, 6.108, 17.077], [5.52, 4.938, 23.356], [1.967, 8.459, 19.775], [2.05, 9.962, 17.674], [4.747, 6.481, 17.757], [7.742, 3.224, 17.514], [8.013, 3.862, 12.831], [0.384, 5.278, 14.273], [-0.41, 4.194, 16.44], [6.929, 6.789, 14.504], [2.057, 6.866, 17.788], [5.833, 8.464, 17.73], [5.946, 10.029, 14.205], [3.494, 2.52, 14.823], [8.162, 10.212, 12.007], [7.847, 10.351, 15.391], [5.099, 9.022, 12.585], [8.879, 3.037, 10.891], [10.288, 1.963, 11.46], [0.85, 1.28, 17.534]]}, "run_times": ["melt and quench of 2 cells with the learned potential PET-MAD, 64 runs (160 atoms): 1,933 to 5,438 s each on 4 vCPUs (AMD EPYC, Intel Xeon).", "r²SCAN relaxation, 127 runs (160 atoms): 93 to 488 s each on 16 vCPUs (AMD EPYC, Intel Xeon).", "HSE06 single point, 4 runs (160 atoms): 426 to 916 s each on 16 vCPUs (AMD EPYC, Intel Xeon)."]}